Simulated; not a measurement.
{"title": "an adsorbed Ag atom taking Cl from the terrace, and leaving as AgCl, on Ag(111) with 1 Cl on the cell's terrace", "sort": "a metal adatom's uptake of a ligand, and its desorption", "process": "chemical etching, by neutral molecules or atoms in a vacuum, with no ions, light or solvent", "equation": "*Ag + *Cl → AgCl(g)", "notation": "A star marks an atom or group that is bound to the metal, and (g) one molecule in the gas. The adatom is written with every ligand that touches it, whether or not that also touches the terrace.", "surface": "Ag(111), with one Ag adatom as *Ag, and 1 further Cl on the terrace in each cell (0.9 per nm²). A learned potential relaxed 168 arrangements, and DFT 2 of the lowest that have just those ligands on the adatom, a further Cl near it and a whole terrace. The lowest that kept those ligands and the terrace in DFT is used, and another form may be lower.", "series": [{"series": "A metal's adatom takes a ligand from the terrace and desorbs (the element that it takes: Cl; the atoms of that element that it already has: 0; its other ligands, which are O atoms: 0; the atoms of that element on the cell's terrace: 1)", "what_changes": "the metal and its face", "here": "Ag on Ag(111)"}, {"series": "A metal's adatom takes a ligand from the terrace and desorbs (the metal and its face: Ag on Ag(111); the atoms of that element that it already has: 0; its other ligands, which are O atoms: 0; the atoms of that element on the cell's terrace: 1)", "what_changes": "the element that it takes", "here": "Cl"}, {"series": "A metal's adatom takes a ligand from the terrace and desorbs (the metal and its face: Ag on Ag(111); the element that it takes: Cl; its other ligands, which are O atoms: 0; the atoms of that element on the cell's terrace: 1)", "what_changes": "the atoms of that element that it already has", "here": 0}], "method": {"slab": "The slab was cut from the bulk crystal, with 4 atomic layers. The lowest 2 are held at the bulk's places. For this record DFT relaxed all but the 32 held atoms of the slab's 66 (Ag₆₅Cl), in a periodic cell of 11.53 by 11.53 Å at 120° (1.15 nm²) that is 22.5 Å high.", "dft": "Plane-wave PAW DFT, with a cutoff of 510 eV (around which the plane waves fade out), a 4×4 mesh of k-points shifted from Γ by 0.5 and 0.5 of a step, Gaussian smearing of 0.2 eV and a dipole correction. Each gas is one molecule in a box, at the same cutoff. Structures were converged on r²SCAN+rVV10's own forces, to 0.03 eV/Å unless a doubt says otherwise, by our optimiser, in which a learned potential only chooses the next point. Each energy is then a single point with a search for lower electronic states, magnetic ones included. The values in rev-vdW-DF2 and RPBE are such single points on r²SCAN+rVV10's structures, and not those methods' own minima or saddles. RPBE has no dispersion term, so can put a state that dispersion binds, as it does a large adsorbed molecule, far too high.", "search": "Paths were searched with the potential PET-MAD (PET-MAD-S 1.6, learned from r²SCAN without spin), with D3(BJ) added. From 2 choices of reacting atoms it relaxed 95 poses with the bonds half made, tried to climb from 2 of them to saddles, and drove the bonds from 10 other starts, and found 10 paths, repeats included. The choices were of these sorts: with Cl pulled along the terrace; with Cl pulled off the terrace. 3 of the lowest paths were then tried in DFT. The record gives the lowest, preferring those without side reactions. Each saddle has a negative curvature in DFT, and was followed down on both sides. A lower path, or another reaction altogether, may exist. Beside those counts, a second search from 23 new starts, with another learned potential, offered DFT one further path. Lastly, a learned potential tried 202 hops, turns and uptakes, in search of a lower route, with any minima that the terrace's symmetry or an exchange of like atoms relates taken as one. That gave none that DFT confirmed as clearly lower.", "zero_point_terms": "They are harmonic, from the vibrations of 8 atoms at and around the reacting bonds, with all the others held.", "warnings": "The optimiser's points go through the program's interface for dynamics, which can warn of a trajectory's energy whenever the search jumps to an unrelated structure. A real change of electronic state at a given structure shows against its single point, and is then listed as a doubt."}, "known_errors": ["This sort of step hasn't been checked against measurements. In a related check of 14 measured bonds of H, O, Cl and I atoms to metals, r²SCAN+rVV10 overbound by a mean 12% (28% in the four with a halogen), where RPBE erred by 5%.", "In 25 such steps whose site and path were searched again, from other seeds and harder, the barrier moved by a mean 0.09 eV (16%). It fell by 0.1 to 0.2 eV in four, and rose by 0.1 to 0.5 eV in six. ", "Energies are electronic ones, extrapolated to no smearing, with no zero-point, thermal or entropy terms and no spin–orbit coupling. They hold for this slab and coverage, and the slab's size wasn't varied for this case.", "The adatom stands for one that a step edge, an ion or earlier etching has supplied, and the cost of making it isn't included. Real metals often etch through a thicker reacted layer, or as dimers and trimers, which weren't calculated."], "reacting_bonds": {"mechanism_searched": "The adatom binds one more Cl, which may also stay bound to the terrace. The path ends at the adsorbed AgCl, if that has a minimum, and the desorption is then given only as an energy.", "bonds_to_form": ["Ag65–Cl66"], "bonds_free_to_break_or_stay": ["Ag52–Cl66", "Ag53–Cl66", "Ag49–Cl66"]}, "outcome": "One saddle was found on the path. The step's largest rise is from the surface before the step to the products apart. The barrier's saddle is that of the approach across the terrace, with the new bond's atoms still 3.5 Å apart. At the path's end the new ligand is on 2 terrace atoms.", "values": [{"quantity": "barrier", "definition": "The energy of the saddle less that of the surface before the step.", "eV": {"r²SCAN+rVV10": 0.08, "rev-vdW-DF2": 0.08, "RPBE": 0.05}, "agreement": "The slab's 2 methods with dispersion span 0.00 eV.", "zero_point_term_to_add_eV": {"r²SCAN+rVV10": -0.01}}, {"quantity": "reverse barrier", "definition": "The energy of the saddle less that of the path's end.", "eV": {"r²SCAN+rVV10": 0.06, "rev-vdW-DF2": 0.04, "RPBE": 0.02}, "agreement": "The slab's 2 methods with dispersion span 0.02 eV.", "zero_point_term_to_add_eV": {"r²SCAN+rVV10": 0.0}}, {"quantity": "largest rise", "definition": "Each method's own largest rise from one state to a later one, between the reactants and the products, among the states that it calculated. In r²SCAN+rVV10 it's from the surface before the step to the products apart.", "eV": {"r²SCAN+rVV10": 2.46, "rev-vdW-DF2": 2.03, "RPBE": 1.08}, "agreement": "The slab's 2 methods with dispersion span 0.43 eV, or 17% of r²SCAN+rVV10's value.", "zero_point_term_to_add_eV": {"r²SCAN+rVV10": -0.02}}, {"quantity": "reaction energy", "definition": "The energy of the products apart less that of the surface before the step. It's negative where the step releases energy. The surface after was relaxed from this path's end, and may not be in its lowest form.", "eV": {"r²SCAN+rVV10": 2.46, "rev-vdW-DF2": 2.03, "RPBE": 1.08}, "agreement": "The slab's 2 methods with dispersion agree on the sign, and span 0.43 eV, or 17% of r²SCAN+rVV10's value. RPBE, without dispersion, has the same sign as r²SCAN+rVV10.", "zero_point_term_to_add_eV": {"r²SCAN+rVV10": -0.02}}, {"quantity": "reaction energy before anything leaves", "definition": "The energy of the path's end less that of the surface before the step. The path's end may not be the adsorbed product's lowest form.", "eV": {"r²SCAN+rVV10": 0.02, "rev-vdW-DF2": 0.04, "RPBE": 0.03}, "agreement": "The slab's 2 methods with dispersion agree on the sign, and span 0.02 eV.", "zero_point_term_to_add_eV": {"r²SCAN+rVV10": 0.0}}, {"quantity": "desorption energy of what leaves", "definition": "The energy of the products apart less that of the path's end. It includes the surface's relaxation afterwards, and no barrier to it was searched for. The path's end may not be the adsorbed product's lowest form.", "eV": {"r²SCAN+rVV10": 2.44, "rev-vdW-DF2": 1.99, "RPBE": 1.06}, "agreement": "The slab's 2 methods with dispersion agree on the sign, and span 0.45 eV, or 18% of r²SCAN+rVV10's value. RPBE, without dispersion, has the same sign as r²SCAN+rVV10.", "zero_point_term_to_add_eV": {"r²SCAN+rVV10": -0.02}}], "rate_constants": {"about": "log₁₀ of rates in s⁻¹ over one saddle at one site, by harmonic transition-state theory. Each takes its method's energies, and r²SCAN+rVV10's quantum vibrations of the atoms that the zero-point terms cover, with those under 50 cm⁻¹ raised to that. The spread is that of the methods with dispersion. It isn't the whole error, since tunnelling, other paths, anharmonic motion and the other atoms' entropy are left out. None is given where a barrier is too low for the theory, or from a molecule that the method binds by under 3kT. They haven't been checked against measurements, and aren't rates of growth or etching.", "tables": [{"of": "From the surface before the step over the saddle. The products lie above this saddle, so the whole step can be far slower.", "rates": [{"celsius": 25, "log10_per_second": {"r²SCAN+rVV10": 10.9, "rev-vdW-DF2": 11.1, "RPBE": 11.5}, "spread_in_decades": 0.2}, {"celsius": 250, "log10_per_second": {"r²SCAN+rVV10": 11.5, "rev-vdW-DF2": 11.6, "RPBE": 11.8}, "spread_in_decades": 0.1}, {"celsius": 600, "log10_per_second": {"r²SCAN+rVV10": 11.9, "rev-vdW-DF2": 11.9, "RPBE": 12.0}, "spread_in_decades": 0.0}]}, {"of": "Backwards from the path's end over the saddle.", "rates": [{"celsius": 25, "log10_per_second": {"r²SCAN+rVV10": 11.0, "rev-vdW-DF2": 11.4, "RPBE": null}, "spread_in_decades": 0.4}, {"celsius": 250, "log10_per_second": {"r²SCAN+rVV10": 11.4, "rev-vdW-DF2": 11.7, "RPBE": null}, "spread_in_decades": 0.3}, {"celsius": 600, "log10_per_second": {"r²SCAN+rVV10": 11.7, "rev-vdW-DF2": 11.8, "RPBE": null}, "spread_in_decades": 0.1}]}]}, "notes": ["A separate search found no form of the adsorbed product that lies more than 0.05 eV below the path's end in r²SCAN+rVV10."], "states": {"about": "All of these are r²SCAN+rVV10's, unless a key names another method. An atom's number is its place in the cell, and a bonded neighbour is any atom within about 1.3 times the sum of the covalent radii, which at a saddle can be a mere contact. Energies count from the surface before the step, with any arriving gas far away. An imaginary wavenumber is from DFT's curvature along a direction that the optimiser's model gave, so its size is a lower limit. Where a molecule has no bound empty level, its LUMO is a state of its box. A d band's centre is taken from 10 eV below the Fermi level to 5 eV above. The dipole is the whole cell's, and is positive where its positive end is on top.", "in_order": [{"state": "the surface before the step", "is": "a minimum", "energy_eV": 0.0, "lengths_Å": {"Ag65–Cl66": 4.41, "Ag52–Cl66": 2.64, "Ag53–Cl66": 2.64, "Ag49–Cl66": 2.63}, "bonded_neighbours_Å": {"Ag49": "Cl66 2.63, 9 Ag at 2.83 to 3.01", "Ag52": "Cl66 2.64, 9 Ag at 2.84 to 3.01", "Ag53": "Cl66 2.64, 9 Ag at 2.83 to 3.01", "Ag65": "Ag55 2.71, Ag56 2.71, Ag51 2.72", "Cl66": "Ag49 2.63, Ag53 2.64, Ag52 2.64"}, "bader_charges_e": {"Ag49": 0.12, "Ag52": 0.13, "Ag53": 0.12, "Ag65": 0.05, "Cl66": -0.57}, "work_function_eV": 4.54, "d_band_centres_from_the_fermi_level_eV": {"Ag49": -4.41, "Ag52": -4.37, "Ag53": -4.41, "Ag65": -3.99}, "dipole_e_Å": -0.01}, {"state": "the path's start", "is": "a minimum", "energy_eV": 0.0, "lengths_Å": {"Ag65–Cl66": 4.42, "Ag52–Cl66": 2.65, "Ag53–Cl66": 2.64, "Ag49–Cl66": 2.63}}, {"state": "the saddle", "is": "a saddle", "energy_eV": 0.08, "lengths_Å": {"Ag65–Cl66": 3.53, "Ag52–Cl66": 2.58, "Ag53–Cl66": 2.59, "Ag49–Cl66": 3.27}, "angles_deg": {"Ag52–Cl66–Ag65": 76, "Ag53–Cl66–Ag65": 103, "Ag49–Cl66–Ag65": 135}, "imaginary_wavenumber_per_cm": 54, "bonded_neighbours_Å": {"Ag49": "9 Ag at 2.86 to 2.94", "Ag52": "Cl66 2.58, 9 Ag at 2.84 to 3.02", "Ag53": "Cl66 2.59, 9 Ag at 2.84 to 3.02", "Ag65": "Ag56 2.70, Ag51 2.72, Ag55 2.73", "Cl66": "Ag52 2.58, Ag53 2.59"}, "bader_charges_e": {"Ag49": 0.05, "Ag52": 0.13, "Ag53": 0.13, "Ag65": 0.09, "Cl66": -0.59}, "work_function_eV": 4.59, "dipole_e_Å": -0.04}, {"state": "the path's end", "is": "a minimum", "energy_eV": 0.02, "lengths_Å": {"Ag65–Cl66": 2.68, "Ag52–Cl66": 2.68, "Ag53–Cl66": 2.84, "Ag49–Cl66": 3.97}, "bonded_neighbours_Å": {"Ag49": "9 Ag at 2.86 to 2.91", "Ag52": "Cl66 2.68, 9 Ag at 2.87 to 2.98", "Ag53": "Cl66 2.84, 9 Ag at 2.86 to 2.94", "Ag65": "Cl66 2.68, Ag56 2.69, Ag51 2.73, Ag55 2.75", "Cl66": "Ag65 2.68, Ag52 2.68, Ag53 2.84"}, "bader_charges_e": {"Ag49": 0.0, "Ag52": 0.12, "Ag53": 0.1, "Ag65": 0.2, "Cl66": -0.59}, "work_function_eV": 4.59, "dipole_e_Å": -0.05}, {"state": "the surface after the step", "is": "a minimum", "bonded_neighbours_Å": {"Ag49": "9 Ag at 2.88 to 2.88", "Ag52": "9 Ag at 2.88 to 2.88", "Ag53": "9 Ag at 2.88 to 2.88"}, "bader_charges_e": {"Ag49": -0.02, "Ag52": -0.02, "Ag53": -0.02}, "work_function_eV": 4.51, "dipole_e_Å": 0.0}, {"state": "the leaving gas", "is": "a molecule of AgCl", "lengths_Å": {"Ag65–Cl66": 2.28}, "bonded_neighbours_Å": {"Ag65": "Cl66 2.28", "Cl66": "Ag65 2.28"}, "bader_charges_e": {"Ag65": 0.55, "Cl66": -0.55}, "homo_lumo_gap_eV": {"r²SCAN+rVV10": 2.9}}]}, "structures": {"about": "Positions in Å of the reacting groups and the atoms that hold them, with the vacuum along +z. The minima and saddles are r²SCAN+rVV10's. The slab is periodic in its plane, so two bonded atoms may be printed a cell apart.", "the path's start": "Ag49 -0.07 6.70 13.07; Ag51 2.86 1.63 13.03; Ag52 1.44 4.09 13.09; Ag53 2.94 6.70 13.06; Ag55 5.79 1.65 13.04; Ag56 4.35 4.18 13.01; Ag65 4.32 2.51 15.15; Cl66 1.43 5.86 15.06", "the saddle": "Ag49 -0.02 6.67 13.06; Ag51 2.86 1.62 13.03; Ag52 1.41 4.10 13.07; Ag53 2.91 6.72 13.07; Ag55 5.77 1.66 13.07; Ag56 4.35 4.20 12.99; Ag65 4.26 2.59 15.16; Cl66 2.14 5.41 15.16", "the path's end": "Ag49 -0.03 6.67 13.04; Ag51 2.86 1.62 13.01; Ag52 1.40 4.14 13.08; Ag53 2.88 6.69 13.10; Ag55 5.77 1.65 13.11; Ag56 4.38 4.21 12.93; Ag65 4.21 2.69 15.13; Cl66 2.71 4.90 15.30"}, "run_times": ["search for an adatom's site with the learned potential PET-MAD and D3(BJ), 2 runs (66 atoms): 154 to 339 s each on 16 vCPUs (AMD EPYC, Intel Xeon).", "r²SCAN+rVV10 relaxation, with the learned potential PET-MAD choosing the steps, 6 runs (64 to 66 atoms): 137 to 323 s each on 16 vCPUs (AMD EPYC, Intel Xeon).", "r²SCAN+rVV10 single point, with a search for lower electronic states, 9 runs (64 to 66 atoms): 436 to 1,890 s each on 16 vCPUs (AMD EPYC, Intel Xeon).", "r²SCAN+rVV10 relaxations of a molecule in the DFT code, from several shapes and spins (2 atoms): 307 s on 8 vCPUs (AMD EPYC 9755).", "search for the step's paths with the learned potential PET-MAD and D3(BJ) (66 atoms): 313 s on 16 vCPUs (AMD EPYC).", "starts for a second search with the learned potential PET-MAD and D3(BJ) (66 atoms): 276 s on 8 vCPUs (AMD EPYC).", "searches for saddles and their ends with a learned potential, and not DFT, 6 runs (66 atoms): 11 to 34 s each on one shared H100.", "single points on a second search's paths with the learned potential PET-MAD and D3(BJ) (66 atoms): 28 s on 4 vCPUs (AMD EPYC).", "r²SCAN+rVV10 search for saddles and their ends in the DFT code, with the learned potential PET-MAD choosing the steps (66 atoms): 3,018 s on 16 vCPUs (Intel Xeon).", "r²SCAN+rVV10 relaxation of a molecule in the DFT code, with the learned potential PET-MAD choosing the steps, 2 runs (2 atoms): 47 s each on 8 vCPUs (Intel Xeon).", "r²SCAN+rVV10 single point of a molecule in the DFT code, with a search for lower electronic states, 2 runs (2 atoms): 77 s each on 8 vCPUs (Intel Xeon).", "rev-vdW-DF2 single point of a molecule in the DFT code, with a search for lower electronic states (2 atoms): 37 s on 8 vCPUs (Intel Xeon).", "RPBE single point of a molecule in the DFT code, with a search for lower electronic states (2 atoms): 22 s on 8 vCPUs (Intel Xeon).", "rev-vdW-DF2 single point, with a search for lower electronic states, 2 runs (66 atoms): 324 to 439 s each on 16 vCPUs (AMD EPYC, Intel Xeon).", "RPBE single point, with a search for lower electronic states, 2 runs (66 atoms): 370 to 861 s each on 16 vCPUs (AMD EPYC, Intel Xeon).", "rev-vdW-DF2 single points on 3 structures in the DFT code, with a search for lower electronic states (66 atoms): 1,509 s on 16 vCPUs (Intel Xeon).", "RPBE single points on 3 structures in the DFT code, with a search for lower electronic states (66 atoms): 1,373 s on 16 vCPUs (Intel Xeon).", "r²SCAN+rVV10 force constants by finite differences in the DFT code, 4 runs (64 to 66 atoms): 933 to 2,004 s each on 16 vCPUs (AMD EPYC, Intel Xeon).", "r²SCAN+rVV10 force constants by finite differences in the DFT code (2 atoms): 78 s on 8 vCPUs (Intel Xeon).", "relaxations with a learned potential, and not DFT (66 atoms): 1 s on one shared H100.", "r²SCAN+rVV10 rough relaxation of a proposed saddle across its mode in the DFT code, with the learned potential PET-MAD choosing the steps (66 atoms): 199 s on 16 vCPUs (AMD EPYC 9755)."]}